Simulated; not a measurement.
{"material": "amorphous SiO₂/largely crystalline HfO₂ with an oxide layer of 50% V and 50% Y, at 3.6×10¹⁴ cations/cm²", "family": "thinner and thicker dipole layers between amorphous silica and largely crystalline hafnia", "design": {"dopant": "V", "codopant": "Y", "share": 50, "cations": 4}, "added_cations_1e14_per_cm2": {"V": 1.81, "Y": 1.81}, "method": "Learned potentials made this structure. NEP89 quenched the two films, and PET-MAD relaxed them, and then, with every mass set to 25 u, melted the middle of the stack at 5000 K, held it at 3200 K for 4.5 ps, cooled it to 1400 K in 9 ps and then to 100 K, and relaxed it. r²SCAN at 500 eV (PAW, Γ point, dipole correction) then relaxed it for up to 12 steps, towards 0.12 eV/Å. Atoms tagged 0 stayed where the potentials put them, and those tagged 2 moved as one body. The undoped stacks' and crystalline oxides' values were calculated beforehand in the DFT code, with the same PAW files. A threshold shift is the vacuum step of a blank, which is the same stack with a layer of HfO₂, less this stack's. The blank's layer has as many cations as this one. What HSE06 adds to the blank is taken from a blank with eight. No cell was tested for whether bonds still join the silica to the hafnia.", "check_against_measurements": "At this dose the method failed its check. With La, Al and Y, mean shifts from the blank were 0.165 V off, where predicting no shift gives 0.166, though the three came out in the measured order. From the stack with no layer, which wasn't the check's zero, they were 0.05 V off. The measured values were interpolated or scaled from other doses, and the other elements and quantities are unchecked at this one. No measured shift was compared for V. Measured with Y alone, in other stacks: −0.14 V for 0.1 nm of its oxide, and −0.22 V for 0.7 nm (Zheng et al., IEEE Transactions on Electron Devices, 2022).", "limits": "There is no silicon channel, gate metal or fixed charge, and the layer was put at the interface by hand. The potentials have no explicit long-range electrostatics. PET-MAD's energies favour large dipoles more than r²SCAN's do, so it probably exaggerates differences between layers. The slab's free faces can set its gap. The melt's height is fixed by an assumed volume for each oxide, which the added thickness mostly repeats.", "note": "This is one small glass. Its step scatters from glass to glass by 0.6 to 1.2 V, depending on the layer, so only the mean of many is a prediction. A state's shares are as the DFT code divides it among the atoms, and another division would give other shares.", "zero_of_the_shifts": "The blank only adds HfO₂ to HfO₂, which should shift nothing, yet its vacuum step lies 0.21 ± 0.05 V from that of the stack with no layer, for an unknown cause. So the zero of these shifts is unsure by about that much, and those from the blank were mostly more negative than the measured ones. This layer's mean shift is negative from the blank and positive from the stack with no layer, so the calculation doesn't show which way it moves a threshold.", "threshold_shift_of_all_cells_V": {"mean": -0.202, "standard_error": 0.075, "cells": 128, "mean_from_the_stack_with_no_layer": 0.011}, "r2SCAN": {"vacuum_step_hafnia_less_silica_eV": -1.98, "slab_gap_eV": 2.989, "highest_filled_state_shares": {"O": 0.94, "Si": 0.0, "Hf": 0.05, "Y": 0.0, "V": 0.0}, "lowest_empty_state_shares": {"O": 0.27, "Si": 0.0, "Hf": 0.06, "Y": 0.01, "V": 0.66}, "threshold_shift_V": 0.86, "largest_force_left_eV_per_angstrom": 0.575, "dopants": {"V": {"effective_coordination_number": 3.94, "oxygen_bond_angstrom": 1.712, "share_of_its_oxygens_on_Si": 0.0, "share_of_its_oxygens_on_Hf": 0.75}, "Y": {"effective_coordination_number": 5.78, "oxygen_bond_angstrom": 2.278, "share_of_its_oxygens_on_Si": 0.27, "share_of_its_oxygens_on_Hf": 0.55}}, "Si_O_Si_bridges": 46, "oxygens_on_one_Si": 4, "O_O_bonds": 0}, "HSE06_on_that_structure": {"vacuum_step_hafnia_less_silica_eV": -2.111, "slab_gap_eV": 4.21}, "structure_from_the_learned_potentials": {"cell_angstrom": [10.5, 10.5, 28.0], "elements": "O O O O Si O O Si O O O Si O O Si O O Si O O O O O O O O O O Si O Si O Si O O Si O Si O O O O Si O Si O O Si O O Si Si Si O O Si O O O O O Si Si O Si Si O Si Si Si O O O O O O O O O O O Hf Hf O Hf Hf O O O O O O O O O O O O O Hf O Hf O Hf O O O Hf O O O O Hf O O O O O Hf O Hf O Hf Hf Hf Hf Hf Hf Hf Hf O O O Hf Hf O O Hf O O O Hf O Hf O O O O O Y O Y V V O O", "tags": "101111010100111100110011010010011000100010010101010101110000000101001001112111112221212111222121222222121211122211112212112111112122122222221112111111111111", "positions_angstrom": [[1.363, 1.933, 9.882], [8.316, 8.392, 5.384], [8.279, 7.322, 15.44], [1.888, 0.332, 11.844], [2.487, 1.644, 11.058], [8.718, 4.693, 12.151], [6.318, 6.711, 5.205], [3.35, 3.912, 13.152], [1.421, 1.264, 5.459], [6.277, 0.816, 10.495], [6.534, 1.057, 5.884], [5.37, 5.598, 5.897], [4.534, 9.39, 10.219], [4.348, 5.159, 9.593], [8.675, 8.852, 11.428], [0.202, 3.199, 12.139], [9.181, 1.003, 5.525], [1.27, 0.757, 8.756], [7.848, 10.008, 12.158], [8.375, 2.04, 11.438], [0.269, 9.429, 5.66], [5.67, 9.144, 5.692], [8.271, 7.405, 12.092], [3.275, 7.454, 9.008], [2.613, 5.385, 7.5], [6.602, 5.577, 10.966], [7.86, 4.992, 8.061], [8.038, 2.604, 7.242], [4.987, 5.586, 11.034], [3.978, 0.631, 5.66], [2.709, 4.539, 6.116], [9.056, 6.159, 10.009], [3.636, 8.094, 10.459], [3.137, 3.019, 6.413], [5.168, 0.045, 7.957], [8.206, 8.943, 8.284], [1.158, 9.846, 9.526], [0.126, 0.5, 6.042], [1.202, 4.577, 5.523], [2.591, 0.856, 7.829], [2.846, 2.733, 12.174], [9.595, 8.329, 7.705], [6.825, 8.054, 5.966], [4.527, 7.097, 11.35], [2.78, 1.459, 6.328], [3.824, 1.341, 10.158], [8.992, 4.563, 5.722], [8.115, 5.986, 11.33], [10.44, 6.802, 5.731], [2.136, 4.863, 13.737], [10.389, 5.257, 6.204], [1.226, 9.532, 11.122], [3.793, 6.082, 8.34], [10.264, 9.094, 11.622], [9.45, 3.619, 9.765], [7.229, 0.972, 11.832], [3.939, 5.173, 5.228], [8.042, 10.459, 7.718], [7.034, 8.044, 7.595], [0.086, 0.824, 7.655], [4.993, 6.322, 7.297], [9.786, 8.22, 6.09], [7.77, 4.099, 6.712], [8.206, 8.893, 9.877], [9.235, 4.966, 8.931], [4.974, 0.316, 9.618], [6.305, 4.276, 6.053], [5.329, 0.082, 6.334], [9.357, 3.307, 11.342], [7.97, 1.132, 6.607], [10.423, 5.112, 7.839], [2.272, 8.316, 11.303], [1.733, 3.92, 18.773], [9.715, 3.384, 19.203], [5.777, 7.05, 22.741], [9.772, 7.128, 19.195], [4.706, 3.946, 18.956], [3.276, 5.233, 16.684], [4.578, 0.071, 19.259], [6.067, 4.945, 16.728], [8.54, 1.798, 20.978], [1.82, 8.795, 22.367], [4.406, 0.046, 21.268], [5.928, 2.132, 16.361], [9.654, 3.548, 21.268], [3.04, 5.429, 18.686], [5.818, 5.293, 20.785], [8.266, 5.243, 18.169], [0.379, 7.245, 14.595], [8.141, 3.925, 14.935], [8.219, 7.044, 22.793], [2.967, 0.046, 22.792], [3.291, 5.296, 20.98], [4.102, 3.397, 14.499], [0.526, 7.048, 22.739], [1.866, 10.293, 18.798], [5.777, 3.546, 22.743], [0.569, 8.794, 20.782], [2.968, 3.546, 22.795], [1.819, 5.296, 22.367], [8.218, 0.045, 22.791], [7.072, 8.795, 22.368], [10.16, 5.208, 16.458], [1.82, 1.794, 22.367], [3.582, 2.126, 17.606], [0.568, 5.296, 20.781], [9.681, 10.439, 19.198], [0.689, 8.682, 18.662], [4.514, 6.812, 19.156], [3.29, 1.797, 20.979], [8.542, 8.795, 20.978], [8.539, 5.297, 20.977], [10.366, 5.235, 18.544], [7.218, 2.814, 18.654], [10.458, 2.174, 14.622], [6.8, 7.355, 18.205], [8.218, 3.547, 22.795], [5.818, 1.788, 20.785], [6.335, 5.482, 18.728], [0.567, 1.787, 20.783], [4.461, 3.592, 16.403], [7.007, 0.198, 18.408], [7.07, 1.794, 22.369], [5.867, 9.053, 18.568], [0.169, 0.667, 15.729], [8.109, 5.481, 16.23], [1.877, 1.768, 18.739], [7.424, 2.074, 15.086], [4.405, 3.547, 21.271], [5.599, 1.711, 18.546], [2.968, 7.045, 22.793], [5.818, 8.794, 20.785], [2.283, 8.234, 16.87], [9.656, 0.047, 21.266], [7.07, 5.296, 22.369], [3.29, 8.796, 20.978], [0.527, 3.548, 22.737], [4.406, 7.048, 21.268], [5.778, 0.047, 22.741], [0.526, 0.046, 22.739], [0.368, 1.704, 17.48], [8.84, 1.605, 18.428], [9.663, 9.728, 14.465], [9.656, 7.046, 21.266], [3.525, 8.372, 14.668], [4.778, 9.443, 16.886], [4.464, 4.707, 12.273], [8.624, 1.16, 16.38], [6.729, 1.469, 13.311], [2.37, 6.612, 15.199], [2.157, 0.148, 15.661], [10.445, 4.153, 14.016], [9.728, 8.276, 15.306], [3.257, 9.332, 16.034], [10.263, 8.986, 16.812], [1.543, 6.676, 18.568]]}, "structure_after_r2SCAN": {"cell_angstrom": [10.5, 10.5, 28.0], "elements": "O O O O Si O O Si O O O Si O O Si O O Si O O O O O O O O O O Si O Si O Si O O Si O Si O O O O Si O Si O O Si O O Si Si Si O O Si O O O O O Si Si O Si Si O Si Si Si O O O O O O O O O O O Hf Hf O Hf Hf O O O O O O O O O O O O O Hf O Hf O Hf O O O Hf O O O O Hf O O O O O Hf O Hf O Hf Hf Hf Hf Hf Hf Hf Hf O O O Hf Hf O O Hf O O O Hf O Hf O O O O O Y O Y V V O O", "tags": "101111010100111100110011010010011000100010010101010101110000000101001001112111112221212111222121222222121211122211112212112111112122122222221112111111111111", "positions_angstrom": [[1.321, 1.915, 9.875], [8.316, 8.392, 5.384], [8.292, 6.848, 15.073], [1.876, 0.273, 11.825], [2.445, 1.59, 11.024], [8.808, 4.722, 12.111], [6.318, 6.711, 5.205], [3.407, 3.746, 13.117], [1.421, 1.264, 5.459], [6.215, 0.655, 10.472], [6.534, 1.057, 5.884], [5.37, 5.598, 5.897], [4.468, 9.329, 10.192], [4.376, 5.146, 9.578], [8.7, 8.858, 11.386], [-0.106, 2.742, 12.163], [9.181, 1.003, 5.525], [1.27, 0.757, 8.756], [8.032, 10.131, 12.086], [7.96, 2.255, 11.254], [0.269, 9.429, 5.66], [5.67, 9.144, 5.692], [8.252, 7.439, 12.073], [3.239, 7.413, 9.026], [2.613, 5.385, 7.5], [6.624, 5.547, 11.012], [7.86, 4.992, 8.061], [8.038, 2.604, 7.242], [5.004, 5.527, 11.039], [3.978, 0.631, 5.66], [2.709, 4.539, 6.116], [9.044, 6.179, 9.986], [3.626, 8.016, 10.481], [3.137, 3.019, 6.413], [5.168, 0.045, 7.957], [8.206, 8.943, 8.284], [1.22, 9.822, 9.488], [0.126, 0.5, 6.042], [1.202, 4.577, 5.523], [2.591, 0.856, 7.829], [2.711, 2.762, 12.049], [9.595, 8.329, 7.705], [6.825, 8.054, 5.966], [4.538, 7.036, 11.364], [2.78, 1.459, 6.328], [3.791, 1.291, 10.145], [8.992, 4.563, 5.722], [8.137, 6.002, 11.326], [10.44, 6.802, 5.731], [2.241, 4.602, 13.853], [10.389, 5.257, 6.204], [1.254, 9.467, 11.073], [3.793, 6.082, 8.34], [10.292, 9.003, 11.511], [9.494, 3.633, 9.768], [7.155, 0.957, 11.754], [3.939, 5.173, 5.228], [8.042, 10.459, 7.718], [7.034, 8.044, 7.595], [0.086, 0.824, 7.655], [4.993, 6.322, 7.297], [9.786, 8.22, 6.09], [7.77, 4.099, 6.712], [8.165, 8.882, 9.866], [9.235, 4.966, 8.931], [4.911, 0.246, 9.594], [6.305, 4.276, 6.053], [5.329, 0.082, 6.334], [9.194, 3.268, 11.308], [7.97, 1.132, 6.607], [10.423, 5.112, 7.839], [2.267, 8.246, 11.313], [1.823, 3.081, 18.472], [9.858, 2.475, 18.892], [5.968, 6.144, 22.452], [9.951, 6.275, 18.937], [4.812, 3.041, 18.672], [3.42, 4.474, 16.527], [4.807, -0.897, 18.941], [6.185, 3.965, 16.411], [8.731, 0.893, 20.69], [2.011, 7.89, 22.078], [4.597, -0.859, 20.979], [5.881, 1.299, 16.159], [9.844, 2.643, 20.979], [3.12, 4.58, 18.492], [6.009, 4.388, 20.496], [8.38, 4.374, 17.908], [0.36, 6.591, 14.188], [8.325, 3.581, 14.765], [8.41, 6.139, 22.504], [3.158, -0.859, 22.503], [3.482, 4.391, 20.691], [4.2, 2.889, 14.253], [0.717, 6.143, 22.45], [1.998, 9.522, 18.828], [5.968, 2.64, 22.454], [0.76, 7.889, 20.493], [3.158, 2.64, 22.506], [2.01, 4.39, 22.078], [8.409, -0.86, 22.502], [7.263, 7.89, 22.08], [10.294, 4.787, 16.224], [2.011, 0.888, 22.078], [3.635, 1.226, 17.4], [0.759, 4.391, 20.492], [9.8, 9.529, 18.87], [0.763, 8.018, 18.402], [4.727, 5.893, 18.871], [3.481, 0.892, 20.69], [8.733, 7.89, 20.689], [8.73, 4.392, 20.688], [10.446, 4.404, 18.251], [7.317, 1.946, 18.341], [11.238, 2.03, 14.679], [6.884, 6.352, 17.537], [8.409, 2.642, 22.506], [6.009, 0.883, 20.496], [6.417, 4.481, 18.409], [0.758, 0.882, 20.494], [4.418, 2.773, 16.174], [7.183, -0.683, 17.963], [7.261, 0.889, 22.08], [6.056, 8.155, 18.124], [0.46, 0.278, 15.279], [8.103, 5.117, 16.074], [1.959, 0.936, 18.543], [7.406, 1.82, 15.008], [4.596, 2.642, 20.982], [5.691, 0.804, 18.21], [3.158, 6.14, 22.504], [6.009, 7.888, 20.496], [2.476, 7.821, 16.981], [9.847, -0.858, 20.977], [7.261, 4.39, 22.08], [3.481, 7.891, 20.689], [0.718, 2.643, 22.448], [4.596, 6.143, 20.979], [5.968, -0.858, 22.452], [0.717, -0.859, 22.45], [0.497, 0.71, 17.245], [8.951, 0.76, 18.066], [9.918, 9.276, 14.256], [9.847, 6.141, 20.977], [3.315, 7.486, 14.635], [5.04, 8.648, 16.471], [4.496, 4.588, 12.25], [8.819, 0.791, 15.951], [6.67, 1.337, 13.266], [1.975, 5.999, 15.66], [2.345, -0.53, 15.347], [10.568, 3.886, 13.914], [9.805, 7.693, 14.91], [3.386, 8.642, 15.815], [10.432, 7.916, 16.486], [1.64, 5.778, 18.044]]}, "run_times": ["melt and quench of 2 cells with the learned potential PET-MAD, 64 runs (156 atoms): 1,928 to 7,287 s each on 4 vCPUs (AMD EPYC, Intel Xeon).", "r²SCAN relaxation, 128 runs (156 atoms): 80 to 894 s each on 16 vCPUs (AMD EPYC, Intel Xeon).", "HSE06 single point, 4 runs (156 atoms): 507 to 569 s each on 16 vCPUs (AMD EPYC)."]}